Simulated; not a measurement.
{"formula": "Ir4PdGa5", "space_group": "P4/mmm", "property": "plasma frequency and Fermi velocity", "method": {"name": "r²SCAN", "program": "The DFT code and BoltzTraP2 26.3.1", "known_error": "In our tests on 28 metals, its plasma frequencies missed the measured ones by 13% in the median and were mostly too high, most of all in the magnets Fe and FeSn, at 1.7 and 2.6 times the measured."}, "notes": ["BoltzTraP2 interpolated the bands from 366 irreducible k-points. The sums over the Fermi surface are at 300 K, without spin–orbit coupling. The plasma frequency is Drude's, unscreened. All electrons are taken to have one mean free path λ, which isn't calculated. Correlations that make electrons heavier are left out."], "structure": {"cell": {"a": 2.93, "c": 16.338}, "sites": [["Ir", "2g", 0, 0, 0.2039], ["Ir", "2g", 0, 0, 0.4019], ["Pd", "1a", 0, 0, 0], ["Ga", "1d", 0.5, 0.5, 0.5], ["Ga", "2h", 0.5, 0.5, 0.1056], ["Ga", "2h", 0.5, 0.5, 0.3033]], "relaxed_in": "r²SCAN", "starting_structure": "a calculated one from the Alexandria database"}, "values": {"plasma_frequency_eV": 5.38, "rms_fermi_velocity_1e5_m_per_s": 8.47, "resistivity_times_mean_free_path_1e-16_ohm_m2": 15.3, "lowest_plasma_frequency_eV": 5.04, "highest_plasma_frequency_eV": 5.99, "resistivity_times_mean_free_path_along_best_axis_1e-16_ohm_m2": 12.4, "resistivity_times_mean_free_path_along_worst_axis_1e-16_ohm_m2": 17.4}, "ground_state": {"method": "r²SCAN", "program": "dft", "energy_above_hull_meV_per_atom": 23, "magnetic_order": "none"}, "notes_on_the_results": {"notes": ["The plasma frequency is 5.04 eV in the ab plane and 5.99 along c, with a root mean square of 5.38. On their own k-mesh, these sums have 0.22 states per eV and atom at the Fermi level.", "The resistivity times λ is 17.4 × 10⁻¹⁶ Ω m² in the ab plane and 12.4 along c, with a harmonic mean of 15.3."]}, "run_times": {"this_property": ["r²SCAN single point with band energies (10 atoms, 507 k-points, bands at 63 k-points): 20 s on 4 vCPUs (AMD EPYC).", "r²SCAN single point with band energies, 4 runs (10 atoms, 507 k-points): from 9 s (bands at 156 k-points) to 18 s (bands at 320 k-points) on 16 vCPUs (AMD EPYC), summing to 59 s.", "BoltzTraP2, band interpolation and Boltzmann transport, 3 runs (10 atoms, 9 bands): from 15 s (63 irreducible k-points) to 22 s (156 irreducible k-points) on 4 vCPUs (Intel Xeon), summing to 53 s.", "Together these used 21 vCPU-minutes."]}}